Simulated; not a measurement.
{"formula": "BaCeAgSeS2", "space_group": "Cmcm", "property": "electric field gradients and quadrupole couplings", "method": {"name": "r²SCAN+rVV10", "program": "dft", "known_error": "In our tests on 74 crystals, none a known magnet or with a U, 83 quadrupole couplings lay typically 10% from the measured ones, but small ones can be far off, and in four salts with nearly degenerate d orbitals Fe's Mössbauer splittings were mostly 1.6 to 3 times too large."}, "notes": ["The gradients are for atoms at rest. Vzz is the tensor's principal value of largest size. A coupling is the size of eQVzz/h, for the isotope's tabulated quadrupole moment Q (Stone, IAEA, INDC(NDS)-0833, 2021).", "Spin–orbit coupling is left out, which can move the gradients at and beside Ce. In our tests it moved some heavy elements' by next to nothing, and Bi's in Bi₂Se₃ by over half.", "The gradients are those of the magnetic state, whose order, uneven filling of the orbitals or slight distortion can give a site a gradient or an asymmetry that the structure's symmetry forbids. Where it makes a site's atoms differ, the largest is given. An NQR line leaves out the hyperfine field of that order, which would split it.", "The remaining notes are on the crystal's structure and ground state.", "r²SCAN leaves the 4f electron of trivalent Ce at the Fermi level, which can make an insulator a metal. A partly filled 4f shell has several states in r²SCAN, and a calculation can end in one that is up to 0.1 eV per atom above the lowest.", "Beside the open 4f shell of trivalent Ce, Eu or Yb, the gap in r²SCAN+rVV10 usually opens at the 4f levels, and was 4 to 8 times too narrow in our tests on five oxides.", "r²SCAN+rVV10 can choose the wrong magnetic order, or give one to a crystal that really has none."], "caution": "Some of these results are doubtful; see the notes after them.", "structure": {"cell": {"a": 4.243, "b": 13.901, "c": 10.892}, "sites": [["Ag", "4c", 0, 0.4722, 0.25], ["Ba", "4c", 0, 0.7587, 0.25], ["Ce", "4a", 0, 0, 0], ["Se", "4c", 0, 0.0864, 0.25], ["S", "8f", 0, 0.3666, 0.0623]], "relaxed_in": "r²SCAN+rVV10", "starting_structure": "a calculated one from the Open Quantum Materials Database"}, "values": {"sites": {"Ag": {"Vzz_1e21_V_per_m2": 3.75, "asymmetry": 0.89}, "Ba": {"Vzz_1e21_V_per_m2": -3.17, "asymmetry": 0.63, "isotope": "137Ba", "quadrupole_coupling_size_MHz": 18.1, "highest_NQR_line_MHz": 9.63}, "Ce": {"Vzz_1e21_V_per_m2": null}, "Se": {"Vzz_1e21_V_per_m2": -10.4, "asymmetry": 0.42}, "S": {"Vzz_1e21_V_per_m2": 5.8, "asymmetry": 0.08, "Vzz_axis": "towards a neighbouring Ag", "isotope": "33S", "quadrupole_coupling_size_MHz": 9.74, "highest_NQR_line_MHz": 4.88}}}, "ground_state": {"method": "r²SCAN+rVV10", "program": "dft", "energy_above_hull_meV_per_atom": 12, "magnetic_order": "antiferromagnetic", "kind_of_order_is_decided_in_this_method": false}, "notes_on_the_results": {"notes": ["In 10²¹ V/m², Vzz comes out as −3.69 (asymmetry 0.87) at Ce. That isn't given as a value, since the f shell may be partly filled, and this calculation can't be relied on for which of its orbitals are filled.", "Among the atoms of S, Vzz lies along 2 different directions.", "By Löwdin's projections, S's p orbital along the axis of Vzz holds 1.57 electrons, and the two across it 1.62 each on average. These counts move charge from anions to cations, so they compare only between sites with like neighbours, and to about 0.03 electron. In our tests an imbalance of under 0.2 electron followed the gradient poorly.", "Where the asymmetry is near 1, Vzz's sign and axis say little.", "The remaining notes are on the crystal's structure and ground state.", "The magnetic order is undecided, since the states that were compared may fill their orbitals differently."]}, "run_times": {"this_property": ["r²SCAN+rVV10 single point with electric field gradients (12 atoms, 144 k-points, spin-polarised): 3.4 min on 16 vCPUs (Intel Xeon).", "r²SCAN+rVV10 single point (12 atoms, 144 k-points, spin-polarised): 2.5 min on 16 vCPUs (Intel Xeon).", "Together these used 93 vCPU-minutes."]}}